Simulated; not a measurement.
{"formula": "Rb2ReBr4F2", "space_group": "C2/m", "property": "relaxed structure and formation energy", "method": {"name": "r²SCAN+rVV10", "program": "dft"}, "notes": ["A learned potential took the relaxation's first steps, and DFT finished it. No distortion of lower symmetry was looked for, except any that an order of spins or orbitals brings, so the crystal may be unstable against one.", "The values with spin–orbit coupling rest on a further run, with no atom moved and the spins started along c. All the others leave it out.", "The hull is built from a list of measured and predicted phases of these elements, in the same method. Most of those were relaxed by a learned potential and then loosely by DFT, which in a few left the potential's cell as it was.", "In our tests the cohesive energies of 22 transition metals missed by 0.4 eV per atom on average, and a compound carries its elements' errors in proportion.", "The formation energy is relative to bcc Rb, hcp Re, solid Br₂ and F₂ molecules.", "Our list of phases has no other structure of this formula, so none was compared.", "Its gap is called direct or indirect in the zone of the magnetic cell, which is twice as large as the crystal's primitive cell and folds its bands.", "Without a U, the gap in r²SCAN+rVV10 of a compound with moments on an open d shell can be several times too narrow.", "With spin–orbit coupling a gap in r²SCAN+rVV10 is usually too narrow, so it needn't be nearer the real one than the gap without.", "The magnetic orders were compared without spin–orbit coupling, which is strong on Re, and can change which is lowest.", "r²SCAN+rVV10 can choose the wrong magnetic order, or give one to a crystal that really has none."], "structure": {"cell": {"a": 11.938, "b": 7.275, "c": 7.269, "beta": 127.33}, "sites": [["Rb", "4i", 0.2504, 0, 0.6937], ["Re", "2a", 0, 0, 0], ["Br", "8j", 0.0357, 0.2442, 0.7939], ["F", "4i", 0.2009, 0, 0.2603]], "relaxed_in": "r²SCAN+rVV10", "before_relaxation": {"source": "a calculated one from the Alexandria database", "space_group": "C2/m", "cell": {"a": 12.481, "b": 7.555, "c": 7.342, "beta": 125.85}, "sites": [["Rb", "4i", 0.2527, 0, 0.6996], ["Re", "2a", 0, 0, 0], ["Br", "8j", 0.037, 0.2381, 0.7983], ["F", "4i", 0.1901, 0, 0.2567]]}}, "values": {"formation_energy_eV_per_atom": -1.71, "energy_above_hull_meV_per_atom": 42, "cohesive_energy_eV_per_atom": 3.64, "band_gap_eV": 1.61, "gap_is_direct": false, "least_direct_gap_eV": 1.65, "density_g_per_cm3": 4.73, "volume_Å3_per_atom": 27.89, "magnetic_order": "antiferromagnetic", "kind_of_order_is_decided_in_this_method": true, "net_moment_μB_per_formula_unit": 0.0, "formation_energy_with_spin_orbit_eV_per_atom": -1.701, "band_gap_with_spin_orbit_eV": 1.5, "dimensions_of_bonding": 3, "is_polar": false, "nearest_neighbours_Å": {"Re–F": 1.96, "Re–Br": 2.52, "Rb–F": 2.83}, "neighbours": {"Rb": "3 F (1 at 2.83 and 2 at 3.67 Å) and 8 Br at 3.51 to 3.56 Å", "Re": "2 F at 1.96 Å (180° apart) and 4 Br at 2.52 Å [ReF₂Br₄ octahedron]", "Br": "1 Re at 2.52 Å and 4 Rb at 3.51 to 3.56 Å", "F": "1 Re at 1.96 Å and 3 Rb (1 at 2.83 and 2 at 3.67 Å)"}, "lowest_mixture_of_other_formulas": [{"formula": "Rb2ReBr6", "space_group": "Fm-3m", "share_of_atoms": 0.667, "formation_energy_eV_per_atom": -1.222, "structure_is_by_analogy": true}, {"formula": "Rb2ReF6", "space_group": "P-3m1", "share_of_atoms": 0.333, "formation_energy_eV_per_atom": -2.814, "structure_is_from": "the Materials Project"}], "energy_above_that_mixture_meV_per_atom": 42}, "notes_on_the_results": {"on_the_method": {"known_error": "On compounds with a large volume per atom in our tests, it missed measured formation enthalpies by 0.06 eV per atom and volumes by 1.7% on average. Its competing phases and elements may have used any of our builds. Put on one zero, their energies agreed within 0.13 meV per atom in nine of ten, but about one magnetic run in fifty ended in another state."}}, "run_times": {"relaxation_and_ground_state": ["The learned potential PET-MAD, first guess at the structure, which DFT may not use (9 atoms): 16 s on 4 vCPUs (AMD EPYC).", "r²SCAN+rVV10 single point, 7 runs (9 atoms): from 6 s (36 k-points, spin-polarised) to 10 s (32 k-points, spin-polarised, light settings) on 4 vCPUs, summing to 56 s.", "r²SCAN+rVV10 single point, 7 runs (spin-polarised): from 4 s (18 atoms, 18 k-points, light settings) to 17 s (18 atoms, 72 k-points) on 16 vCPUs, summing to 59 s.", "r²SCAN+rVV10 relaxation (9 atoms, 36 k-points, spin-polarised, 6 steps): 8 s on 16 vCPUs (AMD EPYC).", "r²SCAN+rVV10 single point with band energies, 4 runs (18 atoms, spin-polarised): from 9 s (12 k-points, bands at 12 k-points) to 34 s (72 k-points, bands at 89 k-points) on 16 vCPUs, summing to 94 s.", "r²SCAN+rVV10+SOC single point with band energies, 2 runs (18 atoms, 12 k-points): 35 s (bands at 12 k-points) and 59 s (with a search for the band edges over many further k-points) on 16 vCPUs (Intel Xeon).", "Together these used 73 vCPU-minutes."]}}